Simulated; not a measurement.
{"formula": "SrCoAuP", "space_group": "P4/nmm", "property": "orbital make-up of the electronic states", "method": {"name": "r²SCAN, with Löwdin's projections of the states", "program": "our DFT code", "known_error": "In our tests on 61 crystals, our DFT code and VASP agreed within 0.05 eV on a centre and 1 point on a share nine times in ten, but another choice of orbitals often changes a share by 10 to 60% of itself, and typically moves a centre by 0.1 eV, or by 0.3 for an early metal's d and 0.7 for a metal's p."}, "notes": ["Our DFT code projects the states on free atoms' orbitals, made orthogonal by Löwdin's method, and our own script averages over energy, so counts and shares are approximate.", "A shell's centre is the mean energy of the middle 80% of its filled states, over all its element's atoms, and its marks are the means around their 10% and 90% points. Its count includes its share of the bonds, so a formally empty shell has one too.", "Energies are from the Fermi level, and states are counted down to −12 eV, or −17 for P 3p. A shell may have gaps between its marks, so its centre is a mean and needn't be a level. Weight in a distant band can pull a mark far out, and the centre too.", "Densities of states are of both spins, and are converged to about 5%, except beside narrow peaks and in dips. Those at the Fermi level are averaged over about 0.1 eV, so beside a steep edge they take in its tail.", "The rest of the states lies in shells that aren't named, such as most elements' outer s, or in no orbital, as between the atoms. Most metals' empty p shells aren't projected on, so their neighbours' counts and shares take in part of that weight.", "The empty d shell of Sr is projected on for the shares, and not for the counts.", "The d shell of Sr is wide enough to take in part of the neighbours' states, so its weight at the Fermi level can be too high.", "These states are calculated without spin–orbit coupling, which would split Au 5d.", "The remaining notes are on the crystal's structure and ground state.", "r²SCAN puts the magnetic metals Cr, Fe and Co too low in energy beside many of their compounds, so one that has been made can seem unstable, most of all where that element is among its competing phases.", "r²SCAN can give a metal moments that are too large, or that the real one lacks, and can choose the wrong order."], "caution": "The crystal's structure or ground state is in some doubt; see the notes after the results.", "values": {"filled_shells": {"Co 3d": {"electrons_per_atom": 8.0, "centre_eV": -2.19, "lower_mark_eV": -4.5, "upper_mark_eV": -0.7}, "Au 5d": {"electrons_per_atom": 9.8, "centre_eV": -4.51, "lower_mark_eV": -6.0, "upper_mark_eV": -3.0}, "P 3p": {"electrons_per_atom": 4.1, "centre_eV": -4.22, "lower_mark_eV": -5.8, "upper_mark_eV": -1.6}}, "states_at_the_fermi_level_per_eV_per_atom": 0.52, "mean_states_per_eV_per_atom_in_ranges_from_the_fermi_level": {"−1.5 to 0 eV": 0.7, "−0.3 to 0 eV": 0.56, "0 to 0.3 eV": 0.43, "0 to 1.5 eV": 0.5}, "shares_at_the_fermi_level_percent": {"Co 3d": 36, "Sr 4d": 22, "P 3p": 16, "Au 5d": 2, "the rest": 23}, "states_at_the_fermi_level_per_eV_per_atom_of_its_element": {"Sr 4d": 0.45, "Co 3d": 0.75, "Au 5d": 0.05, "P 3p": 0.34}}, "structure": {"origin_choice": 2, "cell": {"a": 3.847, "c": 10.695}, "sites": [["Sr", "2c", 0.25, 0.25, 0.2525], ["Co", "2a", 0.75, 0.25, 0], ["Au", "2b", 0.75, 0.25, 0.5], ["P", "2c", 0.25, 0.25, 0.8969]], "relaxed_in": "r²SCAN", "starting_structure": "a calculated one from the Alexandria database"}, "ground_state": {"method": "r²SCAN", "program": "our DFT code", "energy_above_hull_meV_per_atom": 61, "magnetic_order": "antiferromagnetic", "kind_of_order_is_decided_in_this_method": false}, "notes_on_the_results": {"notes": ["Within 1.5 eV of the Fermi level the density of states, per eV and atom and averaged over about 0.1 eV, is highest (1.15) at −1.40 eV. It stays above half of that from −2.33 to −0.58 eV, which reaches beyond those 1.5 eV. Within 1.5 eV of the Fermi level it is lowest (0.35) at +0.50 eV.", "The remaining notes are on the crystal's structure and ground state.", "The magnetic order is undecided, since the lowest states are too close to rank with confidence."]}, "run_times": {"this_property": ["Our DFT code, r²SCAN single point with density of states, 4 runs (16 atoms, 867-point k-mesh for the density of states, spin-polarised): from 40 s (243 k-points) to 78 s (588 k-points) on 16 vCPUs (AMD EPYC), summing to 3.7 min.", "Of these, the runs added for the analysis of the shells (methods run: r²SCAN) used 31 vCPU-minutes.", "Of these, the runs added for the analysis of the Fermi level (methods run: r²SCAN) used 27 vCPU-minutes.", "A calculation may also rest on runs that weren't added for it."]}}